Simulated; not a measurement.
{"formula": "CsBO2", "space_group": "R-3c", "property": "orbital make-up of the electronic states", "method": {"name": "r²SCAN, with Löwdin's projections of the states", "program": "our DFT code", "known_error": "In our tests on 61 crystals, our DFT code and VASP agreed within 0.05 eV on a centre and 1 point on a share nine times in ten, but another choice of orbitals often changes a share by 10 to 60% of itself, and typically moves a centre by 0.1 eV, or by 0.3 for an early metal's d and 0.7 for a metal's p."}, "notes": ["Our DFT code projects the states on free atoms' orbitals, made orthogonal by Löwdin's method, and our own script averages over energy, so counts and shares are approximate.", "A shell's centre is the mean energy of the middle 80% of its filled states, over all its element's atoms, and its marks are the means around their 10% and 90% points. Its count includes its share of the bonds, so a formally empty shell has one too.", "What a shell has below the lowest energy that is counted, as in the 2s bands of N, O and F, is left out, so its count can be short.", "Energies are from the valence-band top, and states are counted down to −12 eV, or −17 for Cs 5p. A shell may have gaps between its marks, so its centre is a mean and needn't be a level. Weight in a distant band can pull a mark far out, and the centre too.", "The shares of the highest filled and the lowest empty state are means over any states that are degenerate with them. Those within 0.3 eV can differ, since a flatter band nearby can outweigh that state.", "The empty d shell of Cs isn't projected on, so the other atoms' shares take in part of that weight.", "These states are calculated without spin–orbit coupling, which would split Cs 5p.", "The remaining notes are on the crystal's structure and ground state.", "The gap in r²SCAN is typically 20 to 30% too narrow, by our tests."], "caution": "Some of these results are doubtful; see the notes after them.", "structure": {"cell": {"a": 13.704, "c": 8.364}, "sites": [["Cs", "18e", 0.4407, 0, 0.25], ["B", "18e", 0.1056, 0, 0.25], ["O", "18e", 0.2017, 0, 0.25], ["O", "18e", 0.8992, 0, 0.25]], "relaxed_in": "r²SCAN", "starting_structure": "a measured one from the Crystallography Open Database"}, "values": {"filled_shells": {"Cs 5p": {"electrons_per_atom": 5.9, "centre_eV": -6.77, "lower_mark_eV": -7.4, "upper_mark_eV": -5.9}, "B 2p": {"electrons_per_atom": 1.1, "centre_eV": -4.72, "lower_mark_eV": -7.8, "upper_mark_eV": -1.7}, "O 2p": {"electrons_per_atom": 5.0, "centre_eV": -2.68, "lower_mark_eV": -7.2, "upper_mark_eV": -0.5}}, "shares_within_0.3_eV_of_the_valence_band_top_percent": {"O 2p": 95, "the rest": 4}, "shares_within_0.3_eV_of_the_conduction_band_bottom_percent": {"B 2p": 4, "O 2p": 2, "the rest": 95}, "shares_of_the_highest_filled_state_percent": {"O 2p": 96, "the rest": 4}, "shares_of_the_lowest_empty_state_percent": {"B 2p": 3, "the rest": 96}}, "ground_state": {"method": "r²SCAN", "program": "our DFT code", "energy_above_hull_meV_per_atom": 0, "magnetic_order": "none"}, "notes_on_the_results": {"notes": ["The highest energy at which Cs 5p holds most of the states is −6.03 eV, and the next band begins 0.55 eV above that.", "The rest of the states lies in shells that aren't named, such as most elements' outer s, or in no orbital, as between the atoms. At the conduction-band bottom it is so large that the named shells are a poor description. Most metals' empty p shells aren't projected on, so their neighbours' counts and shares take in part of that weight."]}, "run_times": {"this_property": ["Our DFT code, r²SCAN single point with density of states (24 atoms, 4×4×4 k-mesh, 8×8×8 k-mesh for the density of states): 25 s on 16 vCPUs (AMD EPYC)."]}}